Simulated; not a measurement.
{"step": "N2H4* → NH2NH* + H*", "covered_by": "chd*, 2 in the cell, or 1.3 a nm²", "abbreviations": {"chd": "1,3-cyclohexadiene, C6H8"}, "face": "Ru(0001)", "about": "Part of a network of reactions for the thermal atomic layer deposition of Ru on itself. The slab was cut from the crystal at rev-vdW-DF2's lattice (a = 2.711, c = 4.276 Å), and is 6.4 Å thick, with its lowest 50% of atoms held. In rev-vdW-DF2's tests of this slab with Cl, CO and an adatom, a finer k-mesh than the energies' moved an energy of adsorption by up to 0.01 eV (0.5%), a wider cell (where the site was the same) by 0.01 eV (0.6%), and more held layers by 0.07 eV (3.3%), where the percentages are of those energies' mean size.", "method": "Plane-wave PAW DFT in our DFT code. rev-vdW-DF2 made the structures and vibrations, from starts that learned potentials proposed, and r²SCAN+rVV10, optB88-vdW and RPBE are single points on those structures. optB88-vdW is close kin to rev-vdW-DF2, so their agreement shows little. RPBE has no dispersion, so it binds large fragments too weakly, to the slab and to each other. A star marks what is adsorbed. Energies are electronic, with no zero-point energy unless they say so. PET-MAD ran with D3 dispersion. The slab is Ru100, with its lowest 50 atoms held, in a cell of 1.59 nm² by 22.5 Å, with a dipole correction. Its k-mesh is 2×2 shifted for structures and 3×3 shifted for energies, which are extrapolated from a Gaussian smearing of 0.2 eV. Each energy had a search for lower electronic states. rev-vdW-DF2's also tested for a magnet, and the other methods have spin only where it found one. In a bond or a structure the slab's atoms are marked (s) and the layer's (l), and z is from the slab's highest atom under the layer alone. Atoms count as bonded within 1.22 times the sum of their covalent radii plus 0.1 Å, and hollows of different stacking aren't told apart. Wavenumbers are with the slab held still, so by the reduced mass the stretch of a bond to one of its atoms is too low, by up to about half where that atom is much the lighter. The layer is held still too, so the stretch of a heavy atom's bond to one of its light atoms can be several times too low. The layer's copies are spectators, and whatever the equation names is added to them. Every structure has that same count, which stay whole on the slab but are arranged anew, and its energy is taken against the layer alone, as its own search arranged it, which needn't be the lowest way. What is added can squeeze the spectators into the rest of a small cell, which can cost more than on a wide face at this coverage. Only a metal atom that is added, bare or in a complex, may bond to spectators, and not if one of its ligands is their like. Any other bond to one counts as another species, and so as another step. Whether such a layer would form, or last at a process's temperature, isn't tested here. Each reactant and product is at its lowest found, in a cell of its own with the whole layer.", "the_layer_alone_in_rev-vdW-DF2": {"copies_by_their_bonds": {"C to 1 Ru (×3); C to 2 Ru; H to 1 Ru": 2}}, "search": "The learned potential PET-MAD began 18 scans and 40 guesses with the bonds half made, tried tops in 64 further arrangements of the spectators, and refined the lowest. DFT tried 3 of its lowest paths, and a lower one may exist. Moves between sites, of the spectators too, are taken to be faster than the step.", "known_errors": ["Against 15 barriers of small molecules on Ru, Rh, Ir and NiAl, derived from measurements (three are those of functionals that match molecular beams, one of them RPBE), the mean absolute error was 0.41 eV (46% of the mean size) in rev-vdW-DF2, 0.50 (55%) in r²SCAN+rVV10, 0.35 (39%) in optB88-vdW and 0.16 (18%) in RPBE. On average rev-vdW-DF2 put the 7 from the gas 0.56 eV (77%) too low, the 5 splittings on the surface 0.29 eV (31%) too low and the 3 recombinations 0.28 eV (22%) too high. In rev-vdW-DF2, 29 differences between them of over 0.2 eV (0.87 on average) were 58% off, and 86% had the right sign. So rev-vdW-DF2 missed our pass mark (0.2 eV and 25%, with differences under 50% off and 85% right in sign). RPBE met it. Trends between faces are barely tested. No measured case had a halogen, a precursor or a large ligand, or was on Mo or a silicide.", "That check is of clean faces. Among spectators only two values were checked, water's binding among O on Ru and CO's barrier to burning among O on Rh (with 0.44 of a layer, against the measured 0.5), and the mean absolute error was 0.18 eV (20% of the mean size) in rev-vdW-DF2, 0.33 (37%) in r²SCAN+rVV10, 0.18 (21%) in optB88-vdW and 0.27 (30%) in RPBE. These are too few for a pass.", "A lower arrangement may exist. A fragment that is no step's reactant has seldom had such a start.", "Of 161 random states and tops on covered faces, a search twice as long from another seed found one lower by over 0.1 eV for 29 (18%), by 1.12 eV at most, and only a higher one for 25. It found one for 1 of the 2 that had none.", "In 14 random cases with no spin in the narrower cells, VASP's r²SCAN+rVV10 gave the saddles' heights over their two ends within 0.008 eV of this program's on average (1.0% of their mean size), and 0.04 eV at worst."], "outcome": "The top is a saddle that was converged on DFT's forces, with a negative curvature along its mode. DFT relaxations from its two sides gave the structures before and after it. Those could stop at 0.05 eV/Å, so either may be a shelf and no true minimum.", "top_above_the_reactants_eV": {"covered": {"rev-vdW-DF2": 0.77, "r²SCAN+rVV10": 0.83, "optB88-vdW": 0.8, "RPBE": 0.88, "range": "0.11 eV, 13% of their mean size (0.06 eV without RPBE)"}, "clean": {"rev-vdW-DF2": 0.86, "r²SCAN+rVV10": 0.93, "optB88-vdW": 0.9, "RPBE": 0.92}}, "top_above_the_free_molecule_eV": {"covered": {"rev-vdW-DF2": -0.6, "r²SCAN+rVV10": -0.69, "optB88-vdW": -0.53, "RPBE": 0.43, "range": "1.12 eV, 199% of their mean size (0.16 eV without RPBE)", "signs": "differ, but only by RPBE's"}, "clean": {"rev-vdW-DF2": -0.87, "r²SCAN+rVV10": -0.98, "optB88-vdW": -0.78, "RPBE": 0.13}}, "top_above_the_products_eV": {"covered": {"rev-vdW-DF2": 1.61, "r²SCAN+rVV10": 1.74, "optB88-vdW": 1.56, "RPBE": 1.58, "range": "0.18 eV, 11% of their mean size (0.18 eV without RPBE)"}, "clean": {"rev-vdW-DF2": 1.6, "r²SCAN+rVV10": 1.74, "optB88-vdW": 1.58, "RPBE": 1.53}}, "reaction_energy_eV": {"covered": {"rev-vdW-DF2": -0.84, "r²SCAN+rVV10": -0.92, "optB88-vdW": -0.77, "RPBE": -0.7, "range": "0.22 eV, 27% of their mean size (0.15 eV without RPBE)", "signs": "agree"}, "clean": {"rev-vdW-DF2": -0.74, "r²SCAN+rVV10": -0.81, "optB88-vdW": -0.68, "RPBE": -0.61}}, "rise_of_the_top_from_the_clean_face_eV": {"rev-vdW-DF2": 0.28, "r²SCAN+rVV10": 0.29, "optB88-vdW": 0.25, "RPBE": 0.3, "range": "0.05 eV, 18% of their mean size (0.04 eV without RPBE)", "signs": "agree"}, "rates": {"about": "By transition-state theory, at kT/h over the highest in free energy of the top and the two sides, with no tunnelling, diffusion or count of equivalent paths. Where two fragments meet, a constant is per site, and is to be multiplied by both coverages. The adsorbate's atoms vibrate harmonically on a rigid slab, with imaginary modes and those under 50 cm⁻¹ raised to that, which understates the entropy of what is loosely bound. They leave out the layer's own vibrations and the entropy of its arrangements.", "°C": [200, 300, 400], "forward": {"rev-vdW-DF2_zero_point_change_to_the_top_eV": -0.26, "rev-vdW-DF2_prefactor_over_the_top_at_300_°C_per_s": "1.1e+13", "log10_rate_constant_per_s": {"rev-vdW-DF2": [7.5, 8.6, 9.3], "r²SCAN+rVV10": [6.9, 8.1, 8.9], "optB88-vdW": [7.2, 8.3, 9.1], "RPBE": [6.4, 7.6, 8.5], "range": [1.1, 1.0, 0.8], "range_without_RPBE": [0.6, 0.5, 0.4]}}, "backward": {"rev-vdW-DF2_zero_point_change_to_the_top_eV": -0.12, "rev-vdW-DF2_prefactor_over_the_top_at_300_°C_per_s": "5.0e+13", "log10_rate_constant_per_s": {"rev-vdW-DF2": [-2.3, 0.6, 2.6], "r²SCAN+rVV10": [-3.8, -0.6, 1.6], "optB88-vdW": [-1.8, 1.0, 3.0], "RPBE": [-2.0, 0.8, 2.8], "range": [2.0, 1.6, 1.4], "range_without_RPBE": [2.0, 1.6, 1.4]}}, "from_the_gas": {"about": "Of an ideal gas that is trapped at every collision, and then either leaves or takes this step, on 15 sites a nm². It assumes a free way to where the path begins, which may be a ready hole in the layer, so the real chance may be orders of magnitude lower.", "collisions_per_site_and_s_at_10_Pa": [14000.0, 13000.0, 12000.0], "log10_chance_per_collision_if_the_way_in_is_free": {"rev-vdW-DF2": [0.0, 0.0, 0.0], "r²SCAN+rVV10": [0.0, 0.0, 0.0], "optB88-vdW": [0.0, 0.0, 0.0], "RPBE": [-6.7, -6.1, -5.7], "range": [6.7, 6.1, 5.7], "range_without_RPBE": [0.0, 0.0, 0.0]}}}, "in_rev-vdW-DF2": {"apart": {"N2H4*": "N to 1 Ru (×2)", "H*": "H to 3 Ru", "NH2NH*": "N to 2 Ru; N to 1 Ru"}, "along_the_path": {"before": {"eV_against_the_top_on_the_structures_mesh": -0.74, "parting_N4–H6_Å": 1.03, "bonded": "N to 1 Ru (×2)"}, "top": {"eV_against_the_top_on_the_structures_mesh": 0.0, "parting_N4–H6_Å": 1.5, "bonded": "N to 1 Ru (×2); H to 1 Ru"}, "after": {"eV_against_the_top_on_the_structures_mesh": -1.56, "parting_N4–H6_Å": 2.88, "bonded": "N to 1 Ru; N to 2 Ru; H to 3 Ru"}}, "at_the_top": {"bonds_to_the_slab_Å": {"N1–Ru(s)": [2.2], "N4–Ru(s)": [2.11], "H6–Ru(s)": [1.87]}, "own_bonds_Å": {"N1–H2": 1.03, "N1–H3": 1.03, "N1–N4": 1.44, "N4–H5": 1.03}, "bader_charge_e": -0.21, "bader_charges_e": {"N1": -0.68, "H2": 0.37, "H3": 0.37, "N4": -0.68, "H5": 0.34, "H6": 0.07}, "work_function_eV": {"the_layer_alone": 4.05, "with_it": 3.64}, "wavenumbers_cm-1": "1226i 114 183 214 352 379 417 471 570 872 970 1025 1176 1271 1539 3253 3304 3346", "to_the_nearest_spectators_Å": ["H5–H(l) 2.51", "H3–H(l) 3.16"], "structure_Å": "N1 0.00 0.00 2.00; H2 -0.47 -0.75 2.53; H3 -0.20 0.91 2.43; N4 1.42 -0.22 1.89; H5 1.92 -0.02 2.77; H6 1.66 -1.56 1.25; Ru(s) -0.68 0.10 -0.08; Ru(s) 1.99 0.14 -0.10; Ru(s) 0.65 -2.31 -0.12; H(l) 4.33 -0.41 3.34; H(l) 1.57 3.53 2.39"}}, "notes": ["Some of the clean face's values are from a cell of another width."], "doubts": ["The barrier to getting through the layer from the gas has no estimate here, and may be what limits this step."], "run_times": ["a search for a fragment's layers with the learned potential PET-MAD (226 atoms): 4,389 s on 16 vCPUs (AMD EPYC).", "anneals by molecular dynamics, and relaxations with a learned potential, and not DFT (128 atoms): 90 s on one shared H100.", "relaxations with a learned potential, and not DFT (128 atoms): 2 s on one shared H100.", "rev-vdW-DF2 relaxation of a slab in our DFT code, 5 runs (128 atoms): 242 to 510 s each on 16 vCPUs (AMD EPYC, Intel Xeon).", "rev-vdW-DF2 single point on a slab in our DFT code, with a search for lower electronic states, 4 runs (128 to 134 atoms): 69 to 1,173 s each on 16 vCPUs (AMD EPYC).", "a search for a fragment's poses with the learned potential PET-MAD (106 atoms): 143 s on 16 vCPUs (AMD EPYC).", "a search for a step's saddles with the learned potential PET-MAD, 2 runs (106 to 134 atoms): 1,410 to 1,766 s each on 16 vCPUs (Intel Xeon).", "a search for a fragment's poses among spectators with the learned potential PET-MAD (134 atoms): 709 s on 16 vCPUs (AMD EPYC).", "rev-vdW-DF2 search for a saddle and its ends in our DFT code, with the learned potential PET-MAD choosing the steps (134 atoms): 2,911 s on 16 vCPUs (AMD EPYC).", "r²SCAN+rVV10 single point on a slab in our DFT code, with a search for lower electronic states, 2 runs (128 to 134 atoms): 366 to 467 s each on 16 vCPUs (AMD EPYC, Intel Xeon).", "optB88-vdW single point on a slab in our DFT code, with a search for lower electronic states, 2 runs (128 to 134 atoms): 107 to 140 s each on 16 vCPUs (AMD EPYC).", "RPBE single point on a slab in our DFT code, with a search for lower electronic states, 2 runs (128 to 134 atoms): 102 to 175 s each on 16 vCPUs (AMD EPYC, Intel Xeon).", "rev-vdW-DF2 force constants of an adsorbate by finite differences in our DFT code (134 atoms): 2,234 s on 16 vCPUs (AMD EPYC)."]}